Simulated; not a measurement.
{"formula": "BaPd2Si", "space_group": "R-3m", "property": "relaxed structure and formation energy", "method": {"name": "r²SCAN", "program": "dft", "known_error": "On alloys and other crystals with few anions or none in our tests, it missed measured formation enthalpies by 0.05 eV per atom and volumes by 1.5% on average. Its competing phases and elements may have used any of our builds. Put on one zero, their energies agreed within 0.13 meV per atom in nine of ten, but about one magnetic run in fifty ended in another state."}, "notes": ["A learned potential took the relaxation's first steps, and DFT finished it. No distortion of lower symmetry was looked for, except any that an order of spins or orbitals brings, so the crystal may be unstable against one.", "The hull is built from a list of measured and predicted phases of these elements, in the same method. Most of those were relaxed by a learned potential and then loosely by DFT, which in a few left the potential's cell as it was.", "In our tests the cohesive energies of 22 transition metals missed by 0.4 eV per atom on average, and a compound carries its elements' errors in proportion.", "The states at the Fermi level are averaged over about 0.1 eV.", "The formation energy is relative to bcc Ba, fcc Pd (ferromagnetic in r²SCAN, unlike the real metal; the moments lower that metal by about 10 meV per Pd atom) and diamond Si."], "caution": "Some of these results are doubtful; see the notes after them.", "values": {"formation_energy_eV_per_atom": -0.711, "energy_above_hull_meV_per_atom": 42, "cohesive_energy_eV_per_atom": 4.44, "band_gap_eV": 0.0, "states_at_fermi_level_per_eV_per_atom": 0.54, "unenhanced_sommerfeld_coefficient_mJ_per_K2_per_mol_of_atoms": 1.27, "density_g_per_cm3": 6.93, "volume_Å3_per_atom": 22.65, "magnetic_order": "none", "dimensions_of_bonding": 3, "is_polar": false, "nearest_neighbours_Å": {"Pd–Si": 2.53, "Ba–Pd": 3.37}, "neighbours": {"Ba": "8 Pd (2 at 3.37 and 6 at 3.40 Å), 6 Si at 3.77 Å and 6 Ba at 4.29 Å", "Pd": "3 Si at 2.53 Å, 3 Pd at 2.69 Å and 4 Ba (1 at 3.37 and 3 at 3.40 Å)", "Si": "6 Pd at 2.53 Å and 6 Ba at 3.77 Å"}, "lowest_mixture_of_other_formulas": [{"formula": "BaPd3Si", "space_group": "I4_1md", "share_of_atoms": 0.625, "formation_energy_eV_per_atom": -0.724, "structure_is_by_analogy": true}, {"formula": "BaPdSi", "space_group": "P2_13", "share_of_atoms": 0.375, "formation_energy_eV_per_atom": -0.803, "structure_is_from": "the Materials Project"}], "energy_above_that_mixture_meV_per_atom": 42}, "structure": {"cell": {"a": 4.286, "c": 17.09}, "sites": [["Ba", "3a", 0, 0, 0], ["Pd", "6c", 0, 0, 0.1973], ["Si", "3b", 0, 0, 0.5]], "relaxed_in": "r²SCAN", "before_relaxation": {"source": "a calculated one from the Alexandria database", "space_group": "R-3m", "cell": {"a": 4.311, "c": 17.318}, "sites": [["Ba", "3a", 0, 0, 0], ["Pd", "6c", 0, 0, 0.1979], ["Si", "3b", 0, 0, 0.5]]}}, "notes_on_the_results": {"notes": ["Another structure of this formula, one from OQMD in space group Pnma, lies 38 meV per atom below the crystal. That structure has a formation energy of −0.750 eV per atom and 23.2 Å³ per atom, and is listed with 16 atoms in its primitive cell. On its own mesh of k-points, that structure's gap is zero in r²SCAN.", "No lower state came from starting with parallel or opposed spins."]}, "run_times": {"relaxation_and_ground_state": ["The learned potential PET-MAD, first guess at the structure, which DFT may not use (4 atoms): 11 s on 4 vCPUs (AMD EPYC).", "r²SCAN single point, 12 runs: from 4 s (4 atoms, 108 k-points, spin-polarised) to 28 s (8 atoms, 196 k-points, spin-polarised, light settings) on 4 vCPUs (Intel Xeon), summing to 2.1 min.", "r²SCAN relaxation (4 atoms, 500 k-points, 5 steps): 8 s on 4 vCPUs (Intel Xeon).", "r²SCAN relaxation (4 atoms, 2,560 k-points, 5 steps): 14 s on 16 vCPUs (Intel Xeon).", "r²SCAN single point with band energies (4 atoms, 675 k-points, bands at 264 k-points): 12 s on 4 vCPUs (Intel Xeon).", "Together these used 14 vCPU-minutes."]}}